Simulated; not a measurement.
{"formula": "TiVSn4", "space_group": "I4/mcm", "property": "relaxed structure and formation energy", "method": {"name": "r²SCAN", "program": "dft", "known_error": "On magnetic metals in our tests, it missed measured formation enthalpies by 0.08 eV per atom and volumes by 2% on average. Its competing phases and elements may have used any of our builds. Put on one zero, their energies agreed within 0.13 meV per atom in nine of ten, but about one magnetic run in fifty ended in another state."}, "notes": ["A learned potential took the relaxation's first steps, and DFT finished it. No distortion of lower symmetry was looked for, except any that an order of spins or orbitals brings, so the crystal may be unstable against one.", "The values with spin–orbit coupling rest on a further run, with no atom moved and the spins started along c. All the others leave it out.", "The hull is built from a list of measured and predicted phases of these elements, in the same method. Most of those were relaxed by a learned potential and then loosely by DFT, which in a few left the potential's cell as it was.", "In our tests the cohesive energies of 22 transition metals missed by 0.4 eV per atom on average, and a compound carries its elements' errors in proportion.", "The states at the Fermi level are averaged over about 0.1 eV.", "The formation energy is relative to ω-Ti (lower in r²SCAN than its usual form), bcc V and grey Sn.", "Our list of phases has no other structure of this formula, so none was compared.", "r²SCAN puts grey tin, the reference for Sn, about 0.1 eV per atom too far below white tin, the metal (against the real difference in Mehl et al., arXiv:2010.07168). So a metal's formation energy can be about 0.1 eV too high for each Sn atom, as our fit to measured intermetallics also finds, with a wide scatter. That changes its energy above the hull only where elemental Sn is a competing phase.", "r²SCAN can give a metal moments that are too large, or that the real one lacks, and can choose the wrong order."], "structure": {"cell": {"a": 6.782, "c": 11.398}, "sites": [["Ti", "4c", 0, 0, 0], ["V", "4a", 0, 0, 0.25], ["Sn", "16l", 0.1615, 0.6615, 0.1335]], "relaxed_in": "r²SCAN", "before_relaxation": {"source": "a calculated one from the Alexandria database", "space_group": "I4/mcm", "cell": {"a": 6.799, "c": 11.276}, "sites": [["Ti", "4c", 0, 0, 0], ["V", "4a", 0, 0, 0.25], ["Sn", "16l", 0.1623, 0.6623, 0.1348]]}}, "values": {"formation_energy_eV_per_atom": -0.11, "energy_above_hull_meV_per_atom": 60, "cohesive_energy_eV_per_atom": 3.84, "band_gap_eV": 0.0, "states_at_fermi_level_per_eV_per_atom": 0.43, "unenhanced_sommerfeld_coefficient_mJ_per_K2_per_mol_of_atoms": 1.01, "density_g_per_cm3": 7.27, "volume_Å3_per_atom": 21.85, "magnetic_order": "ferrimagnetic", "kind_of_order_is_decided_in_this_method": true, "net_moment_μB_per_formula_unit": 0.77, "formation_energy_with_spin_orbit_eV_per_atom": -0.108, "band_gap_with_spin_orbit_eV": 0.0, "states_at_fermi_level_with_spin_orbit_per_eV_per_atom": 0.43, "dimensions_of_bonding": 3, "is_polar": false, "nearest_neighbours_Å": {"Ti–V": 2.85, "V–Sn": 2.87}, "neighbours": {"Ti": "2 V at 2.85 Å and 8 Sn at 2.96 Å", "V": "2 Ti at 2.85 Å and 8 Sn at 2.87 Å", "Sn": "2 V at 2.87 Å, 2 Ti at 2.96 Å and 9 Sn at 3.04 to 3.60 Å"}, "lowest_mixture_of_other_formulas": [{"formula": "Sn", "share_of_atoms": 0.458}, {"formula": "TiV2Sn", "space_group": "Fm-3m", "share_of_atoms": 0.333, "formation_energy_eV_per_atom": -0.32, "structure_is_from": "our own calculations"}, {"formula": "Ti2Sn3", "space_group": "Cmce", "share_of_atoms": 0.208, "formation_energy_eV_per_atom": -0.303, "structure_is_from": "the Materials Project"}], "energy_above_that_mixture_meV_per_atom": 60}, "run_times": {"relaxation_and_ground_state": ["The learned potential PET-OMat, first guess at the structure, which DFT may not use (12 atoms): 11 s on 4 vCPUs (AMD EPYC).", "r²SCAN single point (12 atoms, 32 k-points, spin-polarised): 29 s on 4 vCPUs (AMD EPYC).", "r²SCAN relaxation (12 atoms, 144 k-points, spin-polarised, 5 steps): 14 s on 16 vCPUs (AMD EPYC).", "r²SCAN single point, 5 runs (12 atoms, light settings): from 9 s (200 k-points) to 49 s (200 k-points, spin-polarised) on 4 vCPUs, summing to 2.2 min.", "r²SCAN single point, 9 runs (spin-polarised): from 9 s (12 atoms, 200 k-points, light settings) to 20 s (24 atoms, 100 k-points, light settings) on 16 vCPUs (AMD EPYC), summing to 2.1 min.", "r²SCAN single point with band energies (12 atoms, 432 k-points, bands at 90 k-points, spin-polarised): 27 s on 16 vCPUs (AMD EPYC).", "r²SCAN single point with density of states (12 atoms, 75 k-points, 600-point k-mesh for the density of states, spin-polarised): 15 s on 16 vCPUs (AMD EPYC).", "r²SCAN+SOC single point with density of states (12 atoms, 75 k-points, 600-point k-mesh for the density of states): 27 s on 16 vCPUs (AMD EPYC).", "Together these used 68 vCPU-minutes."]}}